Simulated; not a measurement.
{"formula": "CrNi2Ru", "space_group": "Pmmn", "property": "orbital make-up of the electronic states", "method": {"name": "r²SCAN, with Löwdin's projections of the states", "program": "our DFT code", "known_error": "In our tests on 61 crystals, our DFT code and VASP agreed within 0.05 eV on a centre and 1 point on a share nine times in ten, but another choice of orbitals often changes a share by 10 to 60% of itself, and typically moves a centre by 0.1 eV, or by 0.3 for an early metal's d and 0.7 for a metal's p."}, "notes": ["Our DFT code projects the states on free atoms' orbitals, made orthogonal by Löwdin's method, and our own script averages over energy, so counts and shares are approximate.", "A shell's centre is the mean energy of the middle 80% of its filled states, over all its element's atoms, and its marks are the means around their 10% and 90% points. Its count includes its share of the bonds, so a formally empty shell has one too.", "Energies are from the Fermi level, and states are counted down to −12 eV, or −17 for Cr 3d. A shell may have gaps between its marks, so its centre is a mean and needn't be a level. Weight in a distant band can pull a mark far out, and the centre too.", "Densities of states are of both spins, and are converged to about 5%, except beside narrow peaks and in dips. Those at the Fermi level are averaged over about 0.1 eV, so beside a steep edge they take in its tail.", "The rest of the states lies in shells that aren't named, such as most elements' outer s, or in no orbital, as between the atoms. Most metals' empty p shells aren't projected on, so their neighbours' counts and shares take in part of that weight.", "The remaining notes are on the crystal's structure and ground state.", "r²SCAN puts the magnetic metals Cr, Fe and Co too low in energy beside many of their compounds, so one that has been made can seem unstable, most of all where that element is among its competing phases.", "r²SCAN can give a metal moments that are too large, or that the real one lacks, and can choose the wrong order."], "caution": "The crystal's structure or ground state is in some doubt; see the notes after the results.", "values": {"filled_shells": {"Cr 3d": {"electrons_per_atom": 5.0, "centre_eV": -2.5, "lower_mark_eV": -4.9, "upper_mark_eV": -0.6}, "Ni 3d": {"electrons_per_atom": 8.8, "centre_eV": -2.19, "lower_mark_eV": -4.2, "upper_mark_eV": -0.7}, "Ru 4d": {"electrons_per_atom": 7.3, "centre_eV": -3.34, "lower_mark_eV": -5.2, "upper_mark_eV": -0.9}}, "states_at_the_fermi_level_per_eV_per_atom": 1.0, "mean_states_per_eV_per_atom_in_ranges_from_the_fermi_level": {"−1.5 to 0 eV": 1.41, "−0.3 to 0 eV": 1.15, "0 to 0.3 eV": 0.92, "0 to 1.5 eV": 0.93}, "shares_at_the_fermi_level_percent": {"Ni 3d": 52, "Ru 4d": 25, "Cr 3d": 18, "the rest": 5}, "states_at_the_fermi_level_per_eV_per_atom_of_its_element": {"Cr 3d": 0.73, "Ni 3d": 1.03, "Ru 4d": 0.99}}, "structure": {"origin_choice": 2, "cell": {"a": 4.136, "b": 5.085, "c": 4.478}, "sites": [["Cr", "2a", 0.25, 0.25, 0.1636], ["Ni", "4e", 0.25, 0.498, 0.6549], ["Ru", "2b", 0.25, 0.75, 0.1641]], "relaxed_in": "r²SCAN", "starting_structure": "a calculated one from the Alexandria database"}, "ground_state": {"method": "r²SCAN", "program": "our DFT code", "energy_above_hull_meV_per_atom": 54, "magnetic_order": "antiferromagnetic"}, "notes_on_the_results": {"notes": ["Within 1.5 eV of the Fermi level the density of states, per eV and atom and averaged over about 0.1 eV, is highest (2.00) at −1.15 eV. Within 1.5 eV of the Fermi level it is lowest (0.73) at the upper end of that range.", "The remaining notes are on the crystal's structure and ground state.", "The ground state leaves out spin–orbit coupling, which is strong on Ru, and can change or remove the moments, and with them the order and any gap."]}, "run_times": {"this_property": ["Our DFT code, r²SCAN single point with density of states (16 atoms, 252 k-points, 1,664-point k-mesh for the density of states, spin-polarised): 74 s on 16 vCPUs (AMD EPYC)."]}}